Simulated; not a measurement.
{"formula": "Ba3Sn2P4", "space_group": "P2_1/c", "property": "point defect", "of": {"defect": "P vacancy", "site": ["P", "4e", 0.0694, 0.6793, 0.1989]}, "method": {"name": "r²SCAN+rVV10 supercell at one k-point, searched from several starting structures in PBEsol, corrected for its size, and set against HSE06's band edges", "program": "VASP 6.6.1, with our DFT code for the band edges and the permittivity, and pydefect 0.10.1 for the correction"}, "caution": "Some of these results are doubtful; see the notes after them.", "values": {"host_band_gap_eV": 1.34, "stable_charges": [1, 0], "further_charges_may_be_stable": true, "transition_levels": [{"charges": "+1/0", "above_valence_band_eV": 1.33, "below_conduction_band_eV": 0.02, "kind": "shallow donor"}], "formation_energy_with_fermi_level_at_valence_band_top_eV": {"+2": 0.14, "+1": -0.05, "0": 1.27}, "formation_energy_with_fermi_level_in_mid_gap_eV": 0.62, "growth_for_these_energies": {"favours_the_defect": "most", "chemical_potentials_from_elements_at_0_K_eV": {"P": -0.7}, "in_equilibrium_with": ["solid BaSn₂ from the Materials Project", "solid Ba₃SnP₃ from the Materials Project"]}, "opposite_growth": {"chemical_potentials_from_elements_at_0_K_eV": {"P": -0.3}, "in_equilibrium_with": ["elemental Sn", "solid BaP₃ from the Materials Project"], "adds_to_formation_energy_eV": 0.4}}, "structure": {"cell": {"a": 7.906, "b": 19.331, "c": 7.878, "beta": 112.82}, "sites": [["Ba", "4e", 0.1813, 0.1955, 0.0515], ["Ba", "4e", 0.233, 0.0614, 0.5481], ["Ba", "4e", 0.2968, 0.688, 0.9302], ["Sn", "4e", 0.2276, 0.5055, 0.5542], ["Sn", "4e", 0.3542, 0.6203, 0.413], ["P", "4e", 0.0268, 0.5571, 0.7099], ["P", "4e", 0.0694, 0.6793, 0.1989], ["P", "4e", 0.4421, 0.1897, 0.8166], ["P", "4e", 0.4688, 0.072, 0.2811]], "relaxed_in": "r²SCAN+rVV10", "starting_structure": "a measured one from the Crystallography Open Database"}, "ground_state": {"method": "r²SCAN+rVV10", "program": "our DFT code", "energy_above_hull_meV_per_atom": 0, "magnetic_order": "none"}, "notes_on_the_results": {"notes": ["Charges from +3 to −1 were calculated, in a supercell of 108 atoms whose images lie 13.1 Å apart. There, at one mean-value k-point, away from Γ, VASP relaxed nine defect structures with PBEsol, and then, with r²SCAN+rVV10, the best at each charge that the defect held. A relaxation stops, often at its first step in the second functional, once it is predicted to gain under 4 meV more in the first or 8 meV in the second, and that gain is counted. One that runs out of steps may have up to 50 meV left. The size correction (after Kumagai and Oba) uses a static permittivity of 16.8 to 18.2 by axis. Of three sites it is on the one that is lowest at a charge of +1, by 0.32 and 0.45 eV in PBEsol. Its other charges were started only there, and on another site its levels may differ. Of the four sites that P has, only three were calculated.", "Aligned by the mean electrostatic potential, HSE06's valence-band top lies 0.23 eV below r²SCAN+rVV10's, and its conduction-band bottom 0.18 eV above r²SCAN+rVV10's, whose gap is 0.94 eV with the supercell's settings. These values leave out spin–orbit coupling, which hardly changes the ground state's gap. Unless it is said below, a deep level stays put while those edges move, so its depth changes by that edge's shift.", "The level (+1/0) is shallow: no deeper state of its electron was found by a search that began in PBEsol, and a hydrogen-like model with a calculated band mass of 0.4 free-electron masses binds it by roughly 0.018 eV.", "At a charge of +1, its nearest Sn (at first 2.50 Å away) moves about 0.25 Å inwards.", "A separate search, for the crystal's doping limits, found this defect lower, with a formation energy at the valence-band top of 1.54 eV at a charge of −1, though perhaps on another site. So a stable charge or a level may be missing or wrong here.", "With the Fermi level less than 0.05 eV above the valence-band top its energy is below zero, so it would form until it had pushed the Fermi level back.", "At a charge of +2, where it isn't stable, the last carriers may be the band's own, which only so small a cell holds near the defect.", "The remaining notes are on the crystal's structure and ground state.", "At its size, the gap in r²SCAN+rVV10 is typically 20 to 40% too narrow, by our tests, and can be under half the real one."], "on_the_method": {"known_error": "This sort of defect wasn't checked systematically, but donors' levels deeper than 0.1 eV were 0.4 eV from measured ones on average, and anion vacancies' 0.6 eV; formation energies were 0.5 eV off for Schottky and Frenkel pairs, nearly all in halides, and a like calculation of neutral oxygen vacancies was 0.8 eV off."}}, "run_times": {"this_property": ["Our DFT code, r²SCAN single point (36 atoms, 10 k-points): 37 s on 4 vCPUs (AMD EPYC).", "Our DFT code, r²SCAN single point (36 atoms, 48 k-points): 29 s on 16 vCPUs (AMD EPYC).", "Our DFT code, r²SCAN single point with band energies, 3 runs (36 atoms, 10 k-points): from 17 s (bands at 10 k-points) to 42 s (bands at 43 k-points) on 16 vCPUs (AMD EPYC), summing to 78 s.", "Our DFT code, HSE06 single point with band energies (36 atoms, 6 k-points, bands at 3 k-points): 5.1 min on 32 vCPUs (AMD EPYC).", "Our DFT code, r²SCAN single point with band energies (36 atoms, 20 k-points, bands at 4 k-points): 21 s on 16 vCPUs (AMD EPYC).", "Our DFT code, r²SCAN DFPT Γ-point phonons, permittivity and Born charges with their ground state (36 atoms, 24 k-points, further k-points of its own for the field's response): 8.5 min on 16 vCPUs (AMD EPYC).", "pydefect, finite-size charge corrections, 10 runs: 2 to 4 s each on 4 vCPUs, summing to 28 s.", "Its runs, timed or not, include those on the perfect crystal, and any on an element, but not those behind its hull of competing phases."]}}